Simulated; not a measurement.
{"formula": "BaSr2CoF8", "space_group": "P2/m", "property": "magnetic ordering temperature, exchange couplings and magnons", "method": {"name": "r²SCAN+U (U = 2.3 eV on Co) fit to collinear orders' energies, with a classical Monte Carlo", "program": "The DFT code and UppASD 6.0.2", "known_error": "On oxides and fluorides with a U it was mostly too low, and came within a quarter of the measured ordering temperature for 7 of 9 in our first test but only 1 of 11 in a second, where it gave 0.1 to 2 times the measured one, and it was far too high for a ferromagnetic iodide."}, "notes": ["The couplings are from the energies of collinear orders, with the relaxed crystal held. 14 runs were made, in cells of up to 24 atoms. The k-meshes have 24 to 36 points.", "The magnons are from linear spin-wave theory without anisotropy.", "The Curie–Weiss temperature is much rougher than an ordering temperature, and can have the wrong sign where couplings compete.", "A coupling's neighbours are the number of such pairs that an atom of its first site has, on average.", "With the same couplings, quantum spins S would have mean-field and Curie–Weiss temperatures (S + 1)/S times as large as these classical ones.", "With a U the couplings and magnons may still be too strong. Classical spins order too low, which can hide that in the temperature.", "The remaining notes are on the crystal's structure and ground state.", "In our tests on five chlorides and bromides, the gap in r²SCAN with a U was up to 1.5 eV too narrow. We have tested no fluoride, whose gap may be several eV too narrow.", "r²SCAN+U can choose the wrong magnetic order, or give one to a crystal that really has none."], "caution": "Some of these results are doubtful; see the notes after them.", "values": {"neel_temperature_K": 1.1, "mean_field_temperature_K": 4.8, "curie_weiss_temperature_K": -4.9, "model_keeps_the_order": true, "magnon_bandwidth_meV": 0.83, "fastest_magnon_speed_km_per_s": 0.52, "slowest_magnon_speed_km_per_s": 0.05, "mean_spins_with_what_they_induce_μB": {"Co": 3.0}, "chief_couplings": [{"pair": "Co–Co", "distance_Å": 4.21, "neighbours": 2, "spins": "opposed", "J_meV": -0.6}, {"pair": "Co–Co", "distance_Å": 5.64, "neighbours": 2, "spins": "opposed", "J_meV": -0.03}, {"pair": "Co–Co", "distance_Å": 6.7, "neighbours": 2, "spins": "parallel", "J_meV": 0.0}, {"pair": "Co–Co", "distance_Å": 7.95, "neighbours": 2, "spins": "opposed", "J_meV": 0.0}]}, "structure": {"cell": {"a": 4.215, "b": 7.946, "c": 5.637, "beta": 95.58}, "sites": [["Ba", "1a", 0, 0, 0], ["Sr", "2l", 0.5, 0.2692, 0.5], ["Co", "1b", 0, 0.5, 0], ["F", "2m", 0.4756, 0, 0.7299], ["F", "2n", 0.4183, 0.5, 0.2193], ["F", "4o", 0.0418, 0.2871, 0.7595]], "relaxed_in": "r²SCAN+U (U = 2.3 eV on Co)", "starting_structure": "a calculated one from the Alexandria database"}, "ground_state": {"method": "r²SCAN+U", "program": "dft", "energy_above_hull_meV_per_atom": 87, "magnetic_order": "antiferromagnetic"}, "notes_on_the_results": {"notes": ["They are fitted to E = −Σ J e·e over pairs of unit vectors, so a positive J favours parallel spins. There are 4 couplings, out to 7.9 Å, which take in those of longer bonds. The fit has no separate term for one bond within that reach, at 7.36 Å, so its coupling is either missing or taken in by others. The fit misses the energies by 0.00 meV per spin, where those energies span 1.2 meV per spin.", "All of one atom's couplings add up to: Co +1.24 meV. In such a sum each counts as positive where it favours this order. In the model, parallel spins lie 1.2 meV per spin above this order, with the structure held.", "In the model this order is stable against every small turn, so no spiral, canting or other order lies lower.", "In one direction its order has next to no stiffness, since its layers or chains are hardly coupled or since couplings cancel, and a lone layer or chain of such spins never quite orders. So the Monte Carlo's figure is only an estimate: the temperature at which the order spreads across the finite sample that was simulated, or across one of its layers. Whether and where the real crystal orders would depend on its anisotropy and on quantum fluctuations, which are left out."]}, "run_times": {"this_property": ["r²SCAN+U single point, 4 runs (24 atoms, spin-polarised): from 13 s (30 k-points) to 17 s (36 k-points) on 16 vCPUs (AMD EPYC), summing to 60 s.", "r²SCAN+U single point, 10 runs (24 atoms, 24 k-points, spin-polarised): 28 to 51 s each on 4 vCPUs, summing to 6.4 min.", "UppASD, classical Heisenberg Monte Carlo temperature scan with the model's ground state and spin waves (2 spins and 8 couplings per cell, supercells of some thousands of spins): 42 s on 16 vCPUs (AMD EPYC).", "Together these used 53 vCPU-minutes."]}}